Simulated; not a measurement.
{"formula": "Mg2InGa", "space_group": "P4/mmm", "property": "optical response and colour of a metal", "method": {"name": "r²SCAN", "program": "dft", "known_error": "In our tests on 21 metals, its reflectance near 633 nm missed the measured one by 4 percentage points in the median, but by 19 to 28 in copper, TiN and AuAl₂, and in an earlier test by 38 in VN."}, "notes": ["The spectrum is that of independent particles, without local fields or spin–orbit coupling. The free electrons' damping isn't calculated, but taken as 0.1 eV. The transitions between bands are smeared by 0.1 eV, and their lifetimes, which would smooth peaks and dips, are left out.", "A reflectance is a flat surface's at normal incidence, and the colour is that of its mirror reflection in daylight. They and ε are means over polarisations. The film is free-standing and has that mean ε, and the sunlight is AM1.5G. The sphere is far smaller than the wavelength, and a value for a range is a mean over photon energy. The dip is the lowest clear local minimum from 390 to 750 nm, and its place is only rough.", "The lowest plasmon is taken as the first energy at which ε₁ rises through zero with an ε₂ under 2, or under 5 if that zero is sharp. The strongest peak of energy loss can lie far higher. Over 8 eV ε₁ often grazes zero, so the plasmon can be many eV wide, and another zero could have counted. Its energy hasn't been tested against measurement."], "values": {"unscreened_plasma_energy_of_free_electrons_eV": 9.51, "least_unscreened_plasma_energy_over_polarisations_eV": 9.03, "polarisation_of_plasmon_and_onset": "none, as they are those of the mean ε", "lowest_plasmon_eV": 12.25, "interband_onset_eV": null, "reflectance_percent": {"450 nm": 81, "550 nm": 77, "633 nm": 67, "650 nm": 68}, "permittivity_at_633_nm": {"ε1": -9.1, "ε2": 24}, "dip_in_reflectance": {"wavelength_nm": 630, "reflectance_percent": 67}, "interband_ε2": {"0.5 eV": 22, "0.75 eV": 7.9, "1 eV": 40, "1.25 eV": 24, "1.5 eV": 11, "2 eV": 27, "3 eV": 9.7, "5 eV": 1.5}, "plasmonic_quality_−ε1/ε2_at_633_nm": 0.38, "colour_CIELAB": {"L*": 90, "a*": -4, "b*": -4, "C*": 6}, "sunlight_absorbed_by_an_opaque_piece_percent": 17, "daylight_through_a_10_nm_film_percent": 13, "width_of_hyperbolic_range_eV": 0.0, "absorption_of_a_small_sphere_in_water_um2_per_um3": {"400 to 700 nm": 7.3, "700 to 1350 nm": 2.5}, "mean_interband_ε2_from_800_to_2500_nm": 21}, "structure": {"cell": {"a": 4.418, "c": 4.223}, "sites": [["Mg", "2e", 0, 0.5, 0.5], ["In", "1a", 0, 0, 0], ["Ga", "1c", 0.5, 0.5, 0]], "relaxed_in": "r²SCAN", "starting_structure": "a calculated one from the Alexandria database"}, "ground_state": {"method": "r²SCAN", "program": "dft", "energy_above_hull_meV_per_atom": 41, "magnetic_order": "none"}, "notes_on_the_results": {"notes": ["The free electrons' plasma energy is 9.51 eV (9.7 across c and 9.0 along c). With the transitions between bands, the lowest plasmon lies at 12.25 eV, where the mean ε₁ rises through zero and ε₂, with the free electrons' part, is 0.09.", "Up to 8 eV, the mean ε₂ of the transitions between bands has local peaks of 50 at 1.1 eV and 29 at 2.1 eV. It is already over 1 at 0.3 eV, the lowest energy that is looked at, so no onset is given. A clear window, in which it stays under 1 just above the plasmon, is looked for only where the plasmon lies under 5 eV.", "At 633 nm, by axis, ε is −17 + 22i across c and 7.6 + 29i along c. Depending on the polarisation, it reflects 73% across c and 56% along c, a contrast of 16 points by the unrounded values.", "Between 0.5 and 5 eV, a small sphere of it in water absorbs with its most prominent peak at 1.63 eV, where its cross-section for each volume is 7.7 μm² per μm³ and ε is −4.6 + 8.7i for the polarisation that absorbs most. By 5 eV that cross-section has risen further, to 78. The sphere's plasmon needs ε₁ near −3.5 and a small ε₂.", "From 1.70 eV to 2.05 eV, ε₁ is negative for one polarisation and positive for another. But to count as hyperbolic it has to be larger in size than ε₂ in both, and no such range is 0.05 eV wide. Within that stretch it comes nearest at 1.92 eV, where ε is −18 + 19i across c and 7.2 + 24i along c."]}, "run_times": {"this_property": ["r²SCAN single point with independent-particle optics (4 atoms, 686 k-points, 51 bands, k·p interpolation between the k-points): 68 s on 4 vCPUs (Intel Xeon)."]}}